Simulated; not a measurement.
{"formula": "BaSrCu2O4", "space_group": "Amm2", "property": "relaxed structure and formation energy", "method": {"name": "r²SCAN+U (U = 3 eV on Cu)", "program": "dft", "known_error": "On oxides, oxysalts and halides of mono- and divalent Cu in our tests, each left out of the fit of its elements' energies, it missed measured formation enthalpies by 0.02 eV per atom on average. Its competing phases and elements may have used one too. Put on one zero, their energies agreed within 0.13 meV per atom in nine of ten, but about one magnetic run in fifty ended in another state."}, "notes": ["A learned potential took the relaxation's first steps, and DFT finished it. No distortion of lower symmetry was looked for, except any that an order of spins or orbitals brings, so the crystal may be unstable against one.", "The hull is built from a list of measured and predicted phases of these elements, in the same method. Most of those were relaxed by a learned potential and then loosely by DFT, which in a few left the potential's cell as it was.", "The energies of the metals with a U, and of O₂, F₂ and Cl₂, each have a shift that is fitted to measured formation enthalpies.", "A label such as Cu1 counts that element's sites, in the structure's order.", "The formation energy is relative to bcc Ba, fcc Sr (ferromagnetic in r²SCAN, unlike the real metal; the moments lower that metal by about 8 meV per Sr atom), Cu's fitted energy and O₂'s fitted energy.", "Its gap is called direct or indirect in the zone of the magnetic cell, which is twice as large as the crystal's primitive cell and folds its bands.", "In our tests on ten oxides and oxychlorides of divalent Cu, the gap in r²SCAN with a U missed measured ones by 0.4 eV on average, and was from 1.0 too narrow to 0.4 too wide.", "r²SCAN+U can choose the wrong magnetic order, or give one to a crystal that really has none."], "caution": "Some of these results are doubtful; see the notes after them.", "values": {"formation_energy_eV_per_atom": -1.932, "energy_above_hull_meV_per_atom": 21, "band_gap_eV": 1.63, "gap_is_direct": false, "least_direct_gap_eV": 1.65, "density_g_per_cm3": 5.59, "volume_Å3_per_atom": 15.45, "magnetic_order": "antiferromagnetic", "kind_of_order_is_decided_in_this_method": true, "net_moment_μB_per_formula_unit": 0.0, "dimensions_of_bonding": 3, "is_polar": true, "nearest_neighbours_Å": {"Cu–O": 1.88, "Sr–O": 2.57, "Ba–O": 2.58}, "neighbours": {"Ba": "7 O (1 at 2.58, 2 at 2.68 and 4 at 2.75 Å)", "Sr": "7 O (1 at 2.57, 2 at 2.61 and 4 at 2.74 Å)", "Cu1": "4 O (2 at 1.88 and 2 at 1.99 Å) [CuO₄ square]", "Cu2": "4 O (1 at 1.92, 1 at 1.95 and 2 at 1.99 Å) [CuO₄ square, angles 86 to 94°]", "O1": "3 Cu (1 at 1.88 and 2 at 1.99 Å) and 2 Ba at 2.68 Å", "O2": "1 Cu at 1.88 Å, 1 Ba at 2.58 Å and 4 Sr at 2.74 Å", "O3": "1 Cu at 1.95 Å, 1 Sr at 2.57 Å and 4 Ba at 2.75 Å", "O4": "3 Cu (1 at 1.92 and 2 at 1.99 Å) and 2 Sr at 2.61 Å"}, "shortest_distances_of_other_pairs_Å": {"Cu–Cu": 2.83, "Sr–Cu": 3.23, "Ba–Cu": 3.26, "Ba–Ba": 3.77, "Sr–Sr": 3.77, "Ba–Sr": 3.89}, "lowest_mixture_of_other_formulas": [{"formula": "BaCuO2", "space_group": "Cmcm", "share_of_atoms": 0.5, "formation_energy_eV_per_atom": -1.914, "structure_is_from": "the Materials Project"}, {"formula": "SrCuO2", "space_group": "Cmcm", "share_of_atoms": 0.5, "formation_energy_eV_per_atom": -1.993, "structure_is_from": "the Materials Project"}], "energy_above_that_mixture_meV_per_atom": 21}, "structure": {"cell": {"a": 3.974, "b": 3.771, "c": 16.493}, "sites": [["Ba", "2a", 0, 0, 0], ["Sr", "2b", 0.5, 0, 0.3329], ["Cu", "2a", 0, 0, 0.7291], ["Cu", "2b", 0.5, 0, 0.6072], ["O", "2a", 0, 0, 0.6152], ["O", "2a", 0, 0, 0.8433], ["O", "2b", 0.5, 0, 0.489], ["O", "2b", 0.5, 0, 0.7234]], "relaxed_in": "r²SCAN+U (U = 3 eV on Cu)", "before_relaxation": {"source": "a calculated one from the Open Quantum Materials Database", "space_group": "Amm2", "cell": {"a": 3.974, "b": 3.725, "c": 16.42}, "sites": [["Ba", "2a", 0, 0, 0], ["Sr", "2b", 0.5, 0, 0.3315], ["Cu", "2a", 0, 0, 0.7292], ["Cu", "2b", 0.5, 0, 0.6051], ["O", "2a", 0, 0, 0.6164], ["O", "2a", 0, 0, 0.8422], ["O", "2b", 0.5, 0, 0.4869], ["O", "2b", 0.5, 0, 0.7215]]}}, "notes_on_the_results": {"notes": ["Through its 7 O, Ba shares faces with 2 Ba, edges with 2 Ba, 4 Sr and 4 Cu, and corners with 4 Ba and 3 Cu. Through its 7 O, Sr shares faces with 2 Sr, edges with 4 Ba, 2 Sr and 4 Cu, and corners with 4 Sr and 3 Cu. Through its 4 O, Cu1 shares edges with 4 Sr and 2 Cu, and corners with 3 Ba and 2 Cu (Cu–O–Cu 175°). Through its 4 O, Cu2 shares edges with 4 Ba and 2 Cu, and corners with 3 Sr and 2 Cu (Cu–O–Cu 172°).", "Another structure of this formula, one from the Materials Project in space group P4/mmm, lies 15 meV per atom above the crystal.", "Occupations of the d shells' natural orbitals, out of 1 for each spin, with U = 3 eV on Cu: Cu1, majority 1.00 × 3, 0.98, 0.96 and minority 1.00 × 3, 0.97, 0.46; Cu2, majority 1.00 × 3, 0.98, 0.97 and minority 1.00 × 3, 0.97, 0.46.", "The electrons with a U may settle in several states, and this is the lowest that a search found in this cell."]}, "run_times": {"relaxation_and_ground_state": ["The learned potential PET-MAD, first guess at the structure, which DFT may not use (8 atoms): 11 s on 4 vCPUs (AMD EPYC).", "r²SCAN+U single point, 9 runs: from 12 s (8 atoms, 72 k-points, spin-polarised) to 25 s (8 atoms, 400 k-points, spin-polarised, light settings) on 4 vCPUs (AMD EPYC), summing to 2.9 min.", "r²SCAN+U single point, 7 runs (spin-polarised): from 16 s (16 atoms, 140 k-points, light settings) to 69 s (32 atoms, 100 k-points, light settings) on 16 vCPUs (AMD EPYC), summing to 3.6 min.", "r²SCAN+U search for the lowest filling of the orbitals, 2 runs (spin-polarised, light settings): 18 s (16 atoms, 12 k-points) and 66 s (8 atoms, 36 k-points) on 4 vCPUs (AMD EPYC).", "r²SCAN+U relaxation (8 atoms, 320 k-points, spin-polarised, 6 steps): 24 s on 16 vCPUs (AMD EPYC).", "r²SCAN+U single point, 5 runs (spin-polarised): from 23 s (16 atoms, 120 k-points, light settings) to 90 s (32 atoms, 60 k-points, light settings) on 16 vCPUs (AMD EPYC), summing to 4.3 min.", "r²SCAN+U single point (16 atoms, 24 k-points, spin-polarised, light settings): 25 s on 4 vCPUs (AMD EPYC).", "r²SCAN+U relaxation (16 atoms, 45 k-points, spin-polarised, 8 steps): 92 s on 16 vCPUs (AMD EPYC).", "r²SCAN+U single point with band energies, 3 runs (16 atoms, 196 k-points, spin-polarised): from 35 s (bands at 15 k-points) to 72 s (bands at 154 k-points) on 16 vCPUs (AMD EPYC), summing to 2.9 min.", "Together these used 3.7 vCPU-hours."]}}